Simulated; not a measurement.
{"formula": "SrMnGe", "space_group": "P4/nmm", "property": "relaxed structure and formation energy", "method": {"name": "r²SCAN", "program": "dft", "known_error": "On alloys and other crystals with few anions or none in our tests, it missed measured formation enthalpies by 0.05 eV per atom and volumes by 1.5% on average. Its competing phases and elements may have used one too. Put on one zero, their energies agreed within 0.13 meV per atom in nine of ten, but about one magnetic run in fifty ended in another state."}, "notes": ["The hull is built from a list of measured and predicted phases of these elements, in the same method. Most of those were relaxed by a learned potential and then loosely by DFT, which in a few left the potential's cell as it was.", "In our tests the cohesive energies of 22 transition metals missed by 0.4 eV per atom on average, and a compound carries its elements' errors in proportion.", "Its gap is called direct or indirect in the zone of the magnetic cell, which is twice as large as the crystal's primitive cell and folds its bands.", "r²SCAN can choose the wrong magnetic order, or give one to a crystal that really has none."], "caution": "Some of these results are doubtful; see the notes after them.", "values": {"formation_energy_eV_per_atom": -0.573, "energy_above_hull_meV_per_atom": 0, "cohesive_energy_eV_per_atom": 3.54, "band_gap_eV": 0.11, "gap_is_direct": false, "least_direct_gap_eV": 0.14, "density_g_per_cm3": 4.94, "volume_Å3_per_atom": 24.1, "magnetic_order": "antiferromagnetic", "kind_of_order_is_decided_in_this_method": true, "net_moment_μB_per_formula_unit": 0.0, "dimensions_of_bonding": 3, "is_polar": false, "nearest_neighbours_Å": {"Mn–Ge": 2.67, "Sr–Ge": 3.25}, "neighbours": {"Sr": "5 Ge (4 at 3.25 and 1 at 3.51 Å), 4 Mn at 3.30 Å and 4 Sr at 4.02 Å [1 more Ge at 3.97 Å]", "Mn": "4 Ge at 2.67 Å, 4 Mn at 3.11 Å and 4 Sr at 3.30 Å", "Ge": "4 Mn at 2.67 Å and 5 Sr (4 at 3.25 and 1 at 3.51 Å) [1 more Sr at 3.97 Å]"}, "lowest_mixture_of_other_formulas": [{"formula": "SrMn2Ge2", "space_group": "I4/mmm", "share_of_atoms": 0.556, "formation_energy_eV_per_atom": -0.521, "structure_is_from": "the Materials Project"}, {"formula": "Sr2Ge", "space_group": "Pnma", "share_of_atoms": 0.333, "formation_energy_eV_per_atom": -0.649, "structure_is_from": "the Materials Project"}, {"formula": "Mn", "share_of_atoms": 0.111}], "energy_above_that_mixture_meV_per_atom": -67}, "measured": ["The measured magnetic order is antiferromagnetic (quoted by Guin et al., Advanced Materials, 2021).", "The measured ordered moment of its Mn atoms is 3.29 μB, at a low temperature, by neutron diffraction (quoted by Klosek et al., arXiv:cond-mat/0411436, 2004).", "A real order can be non-collinear, or repeat over a longer distance than any of the few arrangements that are calculated.", "An ordered moment that is measured by neutrons includes the orbital part, and in an antiferromagnet is lowered by zero-point fluctuations of the spins, while a calculated one is the spin within a sphere.", "Measured: volume 24.24 Å³/atom (diffraction).", "Measured: volume 24.26 Å³/atom (diffraction)."], "structure": {"origin_choice": 2, "cell": {"a": 4.398, "c": 7.476}, "sites": [["Sr", "2c", 0.25, 0.25, 0.3294], ["Mn", "2a", 0.75, 0.25, 0], ["Ge", "2c", 0.25, 0.25, 0.7983]], "relaxed_in": "r²SCAN", "before_relaxation": {"source": "a calculated one from the Materials Project", "space_group": "P4/nmm", "origin_choice": 2, "cell": {"a": 4.478, "c": 7.321}, "sites": [["Sr", "2c", 0.25, 0.25, 0.3252], ["Mn", "2a", 0.75, 0.25, 0], ["Ge", "2c", 0.25, 0.25, 0.8165]]}}, "notes_on_the_results": {"notes": ["DFT reaches this structure both by itself and after a learned potential has taken the relaxation's first steps. No distortion of lower symmetry was looked for, except any that an order of spins or orbitals brings, so the crystal may be unstable against one.", "The formation energy is relative to fcc Sr (ferromagnetic in r²SCAN, unlike the real metal; the moments lower it by about 8 meV per atom), antiferromagnetic δ-Mn (lower in r²SCAN than its usual form) and diamond Ge.", "Learned potentials relaxed some other structures of this formula and put them higher, and DFT didn't calculate them. The nearest is in space group Pnma, and is estimated to lie about 220 meV per atom higher.", "The relaxed crystal is itself among the listed phases, one from the Materials Project, and the Materials Project or the COD lists a sample in its space group.", "Calculated moments can open a gap as narrow as this crystal's in one that is really a metal, as r²SCAN's do in TaSe₂, though a real gap may also be wider."]}, "run_times": {"relaxation_and_ground_state": ["r²SCAN single point, 11 runs (spin-polarised): from 8 s (6 atoms, 64 k-points) to 21 s (6 atoms, 576 k-points) on 4 vCPUs (AMD EPYC), summing to 2.6 min.", "r²SCAN single point, 4 runs (12 atoms, spin-polarised, light settings): from 7 s (147 k-points) to 11 s (150 k-points) on 16 vCPUs (AMD EPYC), summing to 34 s.", "r²SCAN relaxation, 3 runs (spin-polarised): from 7 s (6 atoms, 294 k-points, 2 steps) to 18 s (6 atoms, 294 k-points, 12 steps) on 16 vCPUs (AMD EPYC), summing to 33 s.", "r²SCAN relaxation (6 atoms, 100 k-points, spin-polarised, 5 steps): 15 s on 4 vCPUs (AMD EPYC).", "r²SCAN single point with band energies, 3 runs (12 atoms, 144 k-points, spin-polarised): from 9 s (bands at 18 k-points) to 13 s (bands at 66 k-points) on 16 vCPUs (AMD EPYC), summing to 32 s.", "r²SCAN single point with band energies, 2 runs (12 atoms, 144 k-points, spin-polarised): 17 s (bands at 8 k-points) and 25 s (bands at 10 k-points) on 4 vCPUs (AMD EPYC).", "Together these used 41 vCPU-minutes."]}}